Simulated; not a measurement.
{"material": "amorphous SiO₂/largely crystalline HfO₂ with an oxide layer of 50% Gd and 50% Nb", "family": "dipole layers between amorphous silica and largely crystalline hafnia", "design": {"dopant": "Nb", "codopant": "Gd", "share": 50}, "added_cations_1e14_per_cm2": {"Gd": 3.63, "Nb": 3.63}, "method": "Learned potentials made this structure. NEP89 quenched the two films, and PET-MAD relaxed them, and then, with every mass set to 25 u, melted the middle of the stack at 5000 K, held it at 3200 K for 4.5 ps, cooled it to 1400 K in 9 ps and then to 100 K, and relaxed it. r²SCAN in VASP at 420 eV (PAW, Γ point, dipole correction) then relaxed it for up to 12 steps, towards 0.12 eV/Å. Atoms tagged 0 stayed where the potentials put them, and those tagged 2 moved as one body. A threshold shift is the vacuum step of a blank, which is the same stack with a layer of HfO₂, less this stack's. The learned potential is poor for open 4f shells, so it melted Y in place of Gd, and only the DFT relaxation tells the two apart. There Gd is trivalent, with its 4f electrons held in the core, so their levels are left out of the gap. Our DFT code has no PAW file of Eu, Gd or Yb with 4f in the core, so VASP calculated these cells. The undoped ones are our DFT code's.", "check_against_measurements": "This method missed its check: for six elements, differences between mean shifts were 0.32 V off, where 0.25 was allowed and predicting no change gives 0.44. That supports a large change's direction, and not its size. The other quantities are unchecked. Measured with Gd alone, in other stacks: about −0.35 V from a cap of unknown dose, though +0.11 V without the gate's silicon overlayer (Caraveo-Frescas et al., Applied Physics Letters, 2012). No measured shift was compared for Nb.", "limits": "There is no silicon channel, gate metal or fixed charge, and the layer was put at the interface by hand. The potentials have no explicit long-range electrostatics. PET-MAD's energies favour large dipoles more than r²SCAN's do, so it probably exaggerates differences between layers. The slab's free faces can set its gap. The melt's height is fixed by an assumed volume for each oxide, which the added thickness mostly repeats.", "note": "This is one small glass. Its step scatters from glass to glass by 0.6 to 1.2 V, depending on the layer, so only the mean of many is a prediction. A state's shares are of its weight inside VASP's PAW spheres, and another division would give other shares.", "zero_of_the_shifts": "The blank only adds HfO₂ to HfO₂, which should shift nothing, yet its vacuum step lies 0.26 ± 0.05 V from that of the stack with no layer, for an unknown cause. So the zero of these shifts is unsure by about that much, and those from the blank were mostly more negative than the measured ones. This layer's mean shift is negative from the blank and positive from the stack with no layer, so the calculation doesn't show which way it moves a threshold.", "threshold_shift_of_all_cells_V": {"mean": -0.213, "standard_error": 0.074, "cells": 127, "mean_from_the_stack_with_no_layer": 0.05}, "r2SCAN": {"vacuum_step_hafnia_less_silica_eV": 0.069, "slab_gap_eV": 3.14, "highest_filled_state_shares": {"O": 0.92, "Si": 0.0, "Hf": 0.05, "Nb": 0.0, "Gd": 0.03}, "lowest_empty_state_shares": {"O": 0.16, "Si": 0.0, "Hf": 0.02, "Nb": 0.78, "Gd": 0.03}, "threshold_shift_V": -1.044, "largest_force_left_eV_per_angstrom": 0.077, "dopants": {"Gd": {"effective_coordination_number": 5.44, "oxygen_bond_angstrom": 2.318, "share_of_its_oxygens_on_Si": 0.28, "share_of_its_oxygens_on_Hf": 0.39}, "Nb": {"effective_coordination_number": 4.75, "oxygen_bond_angstrom": 1.956, "share_of_its_oxygens_on_Si": 0.22, "share_of_its_oxygens_on_Hf": 0.39}}, "Si_O_Si_bridges": 45, "oxygens_on_one_Si": 6, "O_O_bonds": 0}, "structure_from_the_learned_potentials": {"cell_angstrom": [10.5, 10.5, 30.0], "elements": "O O O O O O Si O Si Si Si O O O O O Si Si Si O O O O O O Si Si Si O O O Si O O O O Si O O O O Si O O O O Si Si O O Si Si O O Si O O O O O Si Si Si Si O O O Si O O O Si O O Hf O O Hf O Hf O O O Hf O Hf O O O O Hf O Hf Hf Hf Hf O O O O O O Hf O O O Hf O Hf O O O O Hf O O Hf Hf O O O Hf O O Hf O Hf O O O Hf Hf O O O Hf Hf O O O O Hf O O O O O O O Nb O O O Gd O Nb O O O Gd Nb O O Gd O O Gd Nb", "tags": "101110011011010001010010011000100001011110010000100011110011111001010101211122122221221112212111211211222111121122221212211221122111221221112221111111111111111111111111", "positions_angstrom": [[7.828, 2.69, 9.898], [5.072, 6.774, 6.685], [5.755, 5.993, 10.103], [7.666, 4.497, 11.776], [1.388, 8.35, 11.986], [7.881, 7.636, 6.348], [1.552, 8.604, 6.69], [5.907, 8.568, 10.941], [4.188, 5.615, 10.002], [4.148, 9.952, 6.523], [8.363, 0.252, 11.904], [3.461, 6.889, 10.718], [2.979, 3.093, 6.592], [3.77, 8.511, 17.04], [3.766, 5.393, 8.415], [9.77, 1.144, 8.78], [4.413, 2.364, 6.824], [5.83, 9.186, 12.455], [8.202, 1.289, 9.184], [3.964, 4.304, 10.952], [1.189, 4.68, 8.174], [5.832, 3.13, 6.516], [1.898, 0.313, 12.365], [2.469, 7.542, 7.555], [9.342, 5.638, 5.627], [1.995, 6.97, 11.416], [3.452, 0.689, 12.095], [9.357, 4.074, 6.074], [6.7, 7.83, 8.54], [0.802, 9.751, 7.554], [1.089, 6.514, 10.159], [0.252, 5.694, 9.035], [4.373, 0.968, 5.976], [9.897, 6.681, 8.035], [2.63, 5.498, 6.092], [7.992, 6.953, 10.821], [3.447, 0.871, 8.977], [8.343, 1.847, 12.275], [0.686, 9.879, 10.121], [5.893, 2.66, 11.715], [9.254, 5.978, 12.888], [7.42, 2.819, 6.796], [1.883, 1.278, 8.794], [4.923, 4.31, 13.539], [0.444, 3.66, 5.986], [4.423, 2.023, 8.412], [1.805, 4.212, 6.717], [0.62, 0.262, 8.793], [7.217, 9.995, 12.721], [3.784, 10.035, 8.116], [9.432, 7.019, 6.495], [6.34, 7.835, 6.962], [4.555, 10.171, 12.706], [9.69, 5.018, 10.133], [6.596, 7.385, 10.082], [2.135, 6.183, 12.848], [8.34, 2.939, 5.388], [7.462, 1.465, 7.729], [3.268, 8.142, 14.542], [3.761, 0.626, 10.516], [4.553, 3.423, 12.202], [8.824, 5.635, 11.364], [2.29, 6.861, 14.351], [3.541, 6.37, 7.14], [8.438, 3.956, 7.472], [7.959, 0.126, 10.297], [2.795, 9.296, 5.818], [7.449, 2.921, 11.438], [5.598, 9.187, 6.398], [9.815, 10.133, 12.282], [0.24, 7.899, 5.951], [0.803, 9.82, 11.718], [7.794, 3.04, 22.594], [6.361, 4.726, 20.874], [10.065, 4.991, 19.104], [8.945, 4.829, 20.903], [7.794, 10.041, 22.595], [3.956, 1.286, 23.091], [3.209, 3.041, 15.961], [1.29, 6.535, 24.186], [7.838, 1.288, 24.552], [10.322, 6.537, 22.793], [10.322, 3.037, 22.795], [5.058, 1.293, 19.416], [2.585, 4.786, 24.563], [1.291, 3.035, 24.187], [8.936, 8.41, 20.985], [8.882, 10.034, 18.939], [3.744, 10.189, 19.025], [7.838, 4.788, 24.55], [6.545, 3.035, 24.181], [3.72, 8.329, 20.823], [9.208, 4.786, 23.079], [2.338, 3.024, 20.409], [2.413, 6.528, 20.379], [7.55, 9.989, 20.478], [0.144, 1.286, 24.607], [1.174, 4.697, 20.384], [10.021, 8.54, 17.176], [5.398, 1.285, 24.612], [6.808, 5.658, 18.689], [0.893, 7.257, 15.052], [1.291, 10.035, 24.187], [0.144, 4.787, 24.609], [2.544, 6.539, 22.605], [3.655, 4.751, 20.924], [5.065, 4.624, 19.268], [6.418, 1.205, 20.871], [2.327, 10.05, 20.473], [10.32, 10.035, 22.796], [6.234, 7.722, 17.348], [3.696, 1.298, 20.99], [5.069, 10.036, 22.8], [6.545, 6.534, 24.18], [2.585, 1.289, 24.564], [5.398, 8.284, 24.612], [4.851, 8.442, 18.937], [9.208, 1.286, 23.079], [1.163, 1.332, 20.587], [2.543, 3.04, 22.604], [7.795, 6.539, 22.594], [7.52, 6.46, 20.523], [4.024, 6.478, 19.05], [2.586, 8.288, 24.561], [3.957, 8.285, 23.09], [9.011, 6.721, 19.204], [10.282, 8.324, 19.261], [5.398, 4.785, 24.612], [7.837, 8.287, 24.549], [0.434, 3.65, 15.45], [10.187, 1.268, 19.131], [7.65, 3.011, 20.498], [0.144, 8.284, 24.609], [5.069, 3.035, 22.8], [6.314, 2.886, 18.987], [6.545, 10.034, 24.181], [9.208, 8.285, 23.079], [1.059, 9.996, 18.777], [6.155, 9.632, 15.583], [6.418, 8.159, 20.304], [5.069, 6.535, 22.798], [3.956, 4.785, 23.091], [2.543, 10.042, 22.605], [6.256, 10.167, 18.729], [1.214, 2.751, 18.387], [5.292, 4.563, 17.05], [1.74, 0.644, 15.823], [8.042, 7.107, 15.577], [2.866, 5.626, 15.271], [1.043, 2.245, 16.492], [3.81, 2.968, 19.026], [1.229, 8.291, 20.721], [9.987, 1.356, 17.06], [7.912, 9.175, 16.955], [9.038, 5.205, 17.194], [5.021, 8.215, 15.609], [8.932, 1.233, 20.884], [3.563, 2.222, 12.627], [7.457, 4.644, 15.211], [6.881, 6.007, 13.649], [7.176, 5.777, 16.762], [5.78, 7.948, 13.477], [5.487, 6.328, 15.356], [1.545, 9.118, 16.528], [1.023, 6.631, 18.802], [9.186, 3.086, 19.131], [9.882, 5.594, 15.169], [4.249, 4.395, 15.488]]}, "structure_after_r2SCAN": {"cell_angstrom": [10.5, 10.5, 30.0], "elements": "O O O O O O Si O Si Si Si O O O O O Si Si Si O O O O O O Si Si Si O O O Si O O O O Si O O O O Si O O O O Si Si O O Si Si O O Si O O O O O Si Si Si Si O O O Si O O O Si O O Hf O O Hf O Hf O O O Hf O Hf O O O O Hf O Hf Hf Hf Hf O O O O O O Hf O O O Hf O Hf O O O O Hf O O Hf Hf O O O Hf O O Hf O Hf O O O Hf Hf O O O Hf Hf O O O O Hf O O O O O O O Nb O O O Gd O Nb O O O Gd Nb O O Gd O O Gd Nb", "tags": "101110011011010001010010011000100001011110010000100011110011111001010101211122122221221112212111211211222111121122221212211221122111221221112221111111111111111111111111", "positions_angstrom": [[7.855, 2.688, 9.885], [5.072, 6.774, 6.685], [5.734, 5.969, 10.101], [7.627, 4.443, 11.71], [1.353, 8.294, 11.979], [7.881, 7.636, 6.348], [1.552, 8.604, 6.69], [5.87, 8.555, 10.893], [4.17, 5.584, 10.0], [4.148, 9.952, 6.523], [8.3, 0.192, 11.893], [3.439, 6.839, 10.738], [2.979, 3.093, 6.592], [3.586, 8.179, 16.934], [3.766, 5.393, 8.415], [9.77, 1.144, 8.78], [4.413, 2.364, 6.824], [5.758, 9.113, 12.433], [8.202, 1.289, 9.184], [3.916, 4.219, 10.845], [1.189, 4.68, 8.174], [5.832, 3.13, 6.516], [1.837, 0.266, 12.319], [2.469, 7.542, 7.555], [9.342, 5.638, 5.627], [1.952, 6.92, 11.394], [3.395, 0.611, 12.073], [9.357, 4.074, 6.074], [6.7, 7.83, 8.54], [0.802, 9.751, 7.554], [1.079, 6.562, 10.092], [0.252, 5.694, 9.035], [4.373, 0.968, 5.976], [9.897, 6.681, 8.035], [2.63, 5.498, 6.092], [7.972, 6.906, 10.792], [3.447, 0.871, 8.977], [8.271, 1.788, 12.271], [0.662, 9.848, 10.101], [5.845, 2.579, 11.595], [9.257, 5.873, 12.826], [7.42, 2.819, 6.796], [1.883, 1.278, 8.794], [4.842, 4.22, 13.397], [0.444, 3.66, 5.986], [4.423, 2.023, 8.412], [1.805, 4.212, 6.717], [0.62, 0.262, 8.793], [7.153, 9.92, 12.696], [3.784, 10.035, 8.116], [9.432, 7.019, 6.495], [6.34, 7.835, 6.962], [4.485, 10.096, 12.696], [9.702, 4.986, 10.102], [6.578, 7.36, 10.074], [1.998, 6.01, 12.737], [8.34, 2.939, 5.388], [7.462, 1.465, 7.729], [3.136, 7.911, 14.39], [3.749, 0.568, 10.5], [4.495, 3.328, 12.085], [8.804, 5.577, 11.32], [2.148, 6.64, 14.259], [3.541, 6.37, 7.14], [8.438, 3.956, 7.472], [7.931, 0.109, 10.272], [2.795, 9.296, 5.818], [7.408, 2.87, 11.413], [5.598, 9.187, 6.398], [9.754, 10.064, 12.25], [0.24, 7.899, 5.951], [0.75, 9.754, 11.7], [7.6, 2.666, 22.386], [6.184, 4.352, 20.688], [9.9, 4.604, 18.964], [8.756, 4.437, 20.712], [7.599, 9.667, 22.387], [3.761, 0.912, 22.884], [3.024, 2.765, 15.727], [1.096, 6.161, 23.979], [7.644, 0.914, 24.344], [10.128, 6.163, 22.585], [10.127, 2.663, 22.587], [4.891, 0.934, 19.243], [2.391, 4.412, 24.355], [1.096, 2.661, 23.979], [8.756, 8.052, 20.792], [8.734, 9.678, 18.792], [3.586, 9.826, 18.871], [7.643, 4.414, 24.342], [6.35, 2.661, 23.973], [3.546, 7.956, 20.634], [9.013, 4.412, 22.871], [2.173, 2.648, 20.231], [2.24, 6.149, 20.186], [7.377, 9.63, 20.304], [-0.05, 0.912, 24.399], [1.004, 4.308, 20.203], [9.838, 8.144, 17.046], [5.204, 0.911, 24.405], [6.608, 5.334, 18.541], [0.747, 7.063, 14.92], [1.096, 9.661, 23.979], [-0.051, 4.413, 24.401], [2.35, 6.165, 22.398], [3.473, 4.38, 20.724], [4.89, 4.255, 19.11], [6.247, 0.853, 20.683], [2.155, 9.68, 20.292], [10.126, 9.661, 22.588], [6.102, 7.438, 17.202], [3.515, 0.937, 20.794], [4.874, 9.662, 22.592], [6.35, 6.16, 23.972], [2.391, 0.915, 24.356], [5.203, 7.91, 24.404], [4.684, 8.079, 18.806], [9.014, 0.912, 22.872], [0.993, 0.966, 20.384], [2.348, 2.666, 22.396], [7.601, 6.165, 22.386], [7.342, 6.094, 20.349], [3.862, 6.116, 18.877], [2.391, 7.914, 24.353], [3.763, 7.911, 22.882], [8.856, 6.33, 19.072], [10.103, 7.93, 19.101], [5.203, 4.411, 24.404], [7.642, 7.913, 24.341], [0.221, 3.299, 15.245], [10.02, 0.899, 18.956], [7.474, 2.64, 20.306], [-0.051, 7.91, 24.401], [4.874, 2.661, 22.592], [6.141, 2.53, 18.804], [6.35, 9.66, 23.974], [9.014, 7.911, 22.871], [0.886, 9.626, 18.62], [5.949, 9.46, 15.49], [6.258, 7.798, 20.129], [4.875, 6.161, 22.59], [3.761, 4.411, 22.883], [2.348, 9.668, 22.397], [6.098, 9.818, 18.572], [1.044, 2.395, 18.192], [5.136, 4.254, 16.897], [1.646, 0.334, 15.579], [7.886, 6.856, 15.409], [2.65, 5.382, 15.178], [0.873, 1.899, 16.292], [3.642, 2.602, 18.847], [1.071, 7.912, 20.523], [9.839, 0.885, 16.868], [7.771, 8.975, 16.803], [8.881, 4.894, 17.055], [4.857, 7.983, 15.5], [8.757, 0.873, 20.686], [3.505, 2.152, 12.556], [7.31, 4.377, 15.032], [6.791, 5.882, 13.543], [7.021, 5.491, 16.624], [5.67, 7.826, 13.378], [5.309, 6.082, 15.215], [1.364, 8.843, 16.423], [0.851, 6.239, 18.632], [9.017, 2.708, 18.931], [9.785, 5.339, 15.072], [4.089, 4.15, 15.327]]}, "run_times": ["melt and quench of 2 cells with the learned potential PET-MAD, 64 runs (168 atoms): 2,176 to 6,065 s each on 4 vCPUs (AMD EPYC, Intel Xeon).", "r²SCAN relaxation in VASP, 128 runs (168 atoms): 936 to 8,833 s each on 16 vCPUs (AMD EPYC, Intel Xeon).", "HSE06 single point in VASP, 4 runs (168 atoms): 1,689 to 2,091 s each on 16 vCPUs (AMD EPYC)."]}